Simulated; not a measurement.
{"formula": "Tl2Te2O5", "space_group": "P2_1/c", "property": "band gap", "method": {"name": "HSE06, without phonons or spin–orbit coupling, but for the values that name the coupling", "program": "dft", "known_error": "In our tests on 150 semiconductors to which it gave 1 to 4 eV, HSE06 missed the measured gap by 0.3 eV on average, and was up to about 1 eV too narrow in ionic ones."}, "notes": ["HSE06's band edges were sought on its k-mesh, at points where the ground state's bands lie at or near their edges, and where its own levels pointed to a narrower gap. So a place that symmetry doesn't fix is usually taken from those bands, and is only rough.", "The change that spin–orbit coupling makes to the gap is from HSE06 made self-consistent with it.", "HSE06's band edges weren't searched for again with the coupling, so its gap with that may really be narrower.", "In our tests on 16 gaps under 4 eV, HSE06 with the coupling was 0.2 eV narrower than measured on average, and it can be 1 eV narrower in an ionic crystal.", "Coordinates of k are in the reciprocal axes of the conventional cell."], "caution": "The crystal's structure or ground state is in some doubt; see the notes after the results.", "structure": {"cell": {"a": 7.089, "b": 12.042, "c": 8.392, "beta": 115.87}, "sites": [["Tl", "4e", 0.009, 0.2125, 0.2773], ["Tl", "4e", 0.273, 0.5544, 0.0121], ["Te", "4e", 0.2823, 0.0297, 0.0036], ["Te", "4e", 0.4443, 0.2044, 0.7111], ["O", "4e", 0.2197, 0.173, 0.0956], ["O", "4e", 0.2272, 0.1274, 0.7376], ["O", "4e", 0.3814, 0.1548, 0.4811], ["O", "4e", 0.3764, 0.5462, 0.729], ["O", "4e", 0.4445, 0.5937, 0.4263]], "relaxed_in": "r²SCAN+rVV10", "starting_structure": "a calculated one from the Materials Project"}, "values": {"band_gap_eV": 3.4, "gap_type": "indirect", "valence_top_at": "near k = (0, 0.22, 0)", "conduction_bottom_at": "near k = (0.18, 0, −0.21)", "least_direct_gap_eV": 3.48, "least_direct_gap_at": "near k = (0.13, 0, −0.16)", "band_gap_with_spin_orbit_eV": 3.28, "least_direct_gap_with_spin_orbit_eV": 3.36}, "ground_state": {"method": "r²SCAN+rVV10", "program": "dft", "energy_above_hull_meV_per_atom": 0, "band_gap_eV": 2.81, "band_gap_with_spin_orbit_eV": 2.69, "magnetic_order": "none"}, "notes_on_the_results": {"notes": ["At their nearest, the two edges' k-points lie 0.22 Å⁻¹ apart.", "The remaining notes are on the crystal's structure and ground state.", "The ground state's band edges weren't searched for again with spin–orbit coupling, so its gap with that may be too wide."]}, "run_times": {"this_property": ["HSE06 single point with band energies (36 atoms, 18 k-points, bands at 9 k-points): 46 s on 32 vCPUs (AMD EPYC).", "HSE06 single point with band energies (36 atoms, 8 k-points, bands at 3 k-points): 47 s on 16 vCPUs (AMD EPYC).", "HSE06+SOC single point with band energies (36 atoms, 8 k-points, bands at 3 k-points): 2.9 min on 32 vCPUs (AMD EPYC).", "Together these used 2.2 vCPU-hours."]}}